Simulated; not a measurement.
{"formula": "ScGa2AlS6", "space_group": "C2/c", "property": "elastic stiffness", "method": {"name": "r²SCAN, from the stresses under strains of about 1% with the atoms relaxed, at 0 K", "program": "dft", "known_error": "In our tests of r²SCAN on semiconductors and insulators without moments, the bulk modulus was typically 6% from the measured one (167 crystals), and the shear modulus 4%, mostly too high (57)."}, "notes": ["The constants are the independent ones, in Voigt's notation, with x along a and y in the plane of a and b.", "The first three moduli are a polycrystal's, as Hill's means of Reuss's and Voigt's bounds, and they give the sound speeds and the Debye temperature. The hydrostatic bulk modulus is a single crystal's, in the limit of zero pressure. The minimum conductivity is Cahill's estimate of what vibrations alone would carry in the same solid fully disordered, at high temperature, and isn't the crystal's.", "An elastically stable crystal can still have unstable vibrations.", "The remaining notes are on the crystal's structure and ground state.", "The gap in r²SCAN is typically 20 to 30% too narrow, by our tests."], "values": {"bulk_modulus_GPa": 79.0, "shear_modulus_GPa": 39.9, "young_modulus_GPa": 103, "poisson_ratio": 0.28, "elastically_stable": true, "elastic_constants_GPa": {"C11": 131, "C12": 44.7, "C13": 51.5, "C22": 130, "C23": 57.3, "C33": 145, "C44": 51.6, "C55": 43.9, "C66": 29.7, "C15": 2.2, "C25": 10.0, "C35": -14.4, "C46": 9.4}, "density_g_per_cm3": 3.34, "hydrostatic_bulk_modulus_GPa": 78.7, "bulk_modulus_bounds_GPa": [78.7, 79.2], "shear_modulus_bounds_GPa": [38.0, 41.9], "universal_anisotropy_index": 0.51, "bulk_over_shear_modulus": 1.98, "young_moduli_along_x_y_z_GPa": [107, 97.5, 103], "linear_compressibilities_along_x_y_z_per_TPa": [4.75, 4.57, 3.39], "longitudinal_sound_speed_km_per_s": 6.29, "transverse_sound_speed_km_per_s": 3.46, "mean_sound_speed_km_per_s": 3.85, "debye_temperature_K": 422, "minimum_lattice_thermal_conductivity_W_per_m_K": 1.0}, "structure": {"cell": {"a": 11.756, "b": 10.993, "c": 6.317, "beta": 100.45}, "sites": [["Sc", "4e", 0, 0.094, 0.25], ["Ga", "8f", 0.1812, 0.4101, 0.2954], ["Al", "4e", 0, 0.7328, 0.25], ["S", "8f", 0.1162, 0.0945, 0.6376], ["S", "8f", 0.1201, 0.2468, 0.0925], ["S", "8f", 0.13, 0.4111, 0.6266]], "relaxed_in": "r²SCAN", "starting_structure": "a calculated one from the Alexandria database"}, "ground_state": {"method": "r²SCAN", "program": "dft", "energy_above_hull_meV_per_atom": 51, "magnetic_order": "none"}, "run_times": {"this_property": ["r²SCAN relaxation in a fixed cell for the elastic constants, 9 runs (20 atoms, 48 k-points): from 20 s (4 steps) to 44 s (5 steps) on 16 vCPUs (Intel Xeon), summing to 4.2 min."]}}